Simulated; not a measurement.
{"formula": "AlSb", "space_group": "F-43m", "property": "the electronic and static permittivities, Born charges and optical vibrations at Γ", "method": {"name": "the dielectric response, starting from the crystal as relaxed in r²SCAN+rVV10", "program": "our DFT code", "run_in": "r²SCAN+rVV10", "as_run": ["Our DFT code calculated the response to a field by perturbation theory in r²SCAN, and the vibrations at Γ from displacements in r²SCAN+rVV10, for the relaxed crystal."], "by_quantity": ["birefringence: r²SCAN, of the electrons alone, at long wavelengths; in size", "electronic permittivity: r²SCAN", "refractive index: r²SCAN, of the electrons alone, at long wavelengths"], "in_general": "Perturbation theory gives the electronic permittivity and, except in most magnets, the Born charges. Where it can't take the ground state's functional, another stands in. Harmonic vibrations give the ions' part. Against measurements, r²SCAN's electronic permittivity was typically 5% off (HSE06's 2%), at worst 31% high or 66% low, and the top frequency 3%. Across 120 crystals, r²SCAN's static permittivity was typically 4% off below 20, and 21% above. Our DFT code gives the electrons' response and force constants. A repeat uses VASP. Our own scripts take slopes where runs give only forces or Berry phases, impose symmetry and sum rules, find the modes, and apply Gonze and Lee's formulas."}, "notes": ["Our DFT code calculated the response to a field by perturbation theory in r²SCAN, and the vibrations at Γ from displacements in r²SCAN+rVV10, for the relaxed crystal."], "values": {"electronic_permittivity": "10.15 (in r²SCAN)", "static_permittivity": 11.4, "refractive_index": "3.186 (in r²SCAN)", "birefringence": "0 (in r²SCAN)", "lowest_optical_vibration_at_Γ_in_cm⁻¹": 317, "highest_vibration_at_Γ_without_the_longitudinal_shift_in_cm⁻¹": 317, "highest_vibration_at_Γ_with_the_longitudinal_shift_in_cm⁻¹": 337}, "structure": {"cell": {"a": 6.159}, "sites": [["Al", "4a", 0, 0, 0], ["Sb", "4c", 0.25, 0.25, 0.25]], "relaxed_in": "r²SCAN+rVV10", "starting_structure": "a measured one from the Crystallography Open Database"}, "notes_on_the_results": {"notes": ["Electronic permittivity ε∞, with the ions held: 10.15. Well below the gap and above the vibrations, the mean gives a refractive index of 3.186.", "Born charges in e, as means over directions: Al +1.84, Sb −1.84.", "Static permittivity, with the ions free and the cell held: 11.4. The ions' part comes from the vibration at 317 cm⁻¹, whose kinetic energy is 82% Al and 18% Sb.", "Optical vibrations at Γ, without the longitudinal shift, in cm⁻¹: 317* (×3). Those marked * are infrared-active. With the field that a long polar wave brings, the highest frequency in any direction is 337 cm⁻¹."]}, "run_times": {"this_calculation": ["Our DFT code, r²SCAN+rVV10 finite-difference Γ-point phonons with their ground state (2 atoms, 6×6×6 k-mesh): 12 s on 4 vCPUs (Intel Xeon).", "Our DFT code, r²SCAN DFPT permittivity and Born charges with their ground state (2 atoms, 6×6×6 k-mesh, 8×8×8 k-mesh for the field's response in a reduced basis): 19 s on 4 vCPUs (Intel Xeon).", "Together these used 2.1 vCPU-minutes."]}}